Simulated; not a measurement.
{"layers_of": "CH3C", "formula": "C2H3", "series": "Only the coverage changes.", "face": "tetragonal WSi₂(112)", "about": "Part of a network of reactions for the thermal atomic layer deposition of WSi2 on itself. The slab was cut from the crystal at rev-vdW-DF2's lattice (a = 3.226, c = 7.858 Å), and is 8.4 Å thick, with its lowest 57% of atoms held and Si outermost. In rev-vdW-DF2 it had the lowest surface energy of 19 endings of 9 low-index faces that aren't polar, each in its smallest cell, at chemical potentials midway between those of the film's equilibria with its two neighbouring solids. In rev-vdW-DF2's tests of this slab with Cl, CO and an adatom, a finer k-mesh than the energies' moved an energy of adsorption by up to 0.005 eV (0.3%), a wider cell (where the site was the same) by 0.04 eV (2.4%), and more held layers by 0.09 eV (5.5%), where the percentages are of those energies' mean size. Its outer atoms shift off their symmetric places, in patterns that lie within 0.02 eV a cell of one another. The film is taken to be this form of the crystal, though it may grow in another, or be amorphous.", "method": "Plane-wave PAW DFT in our DFT code. rev-vdW-DF2 made the structures and vibrations, from starts that learned potentials proposed, and r²SCAN+rVV10, optB88-vdW and RPBE are single points on those structures. optB88-vdW is close kin to rev-vdW-DF2, so their agreement shows little. RPBE has no dispersion, so it binds large fragments too weakly, to the slab and to each other. A star marks what is adsorbed. Energies are electronic, with no zero-point energy unless they say so. PET-MAD ran with D3 dispersion. The slab is W24Si60, with its lowest 48 atoms held, in a cell of 1.24 nm² by 25 Å, with a dipole correction. Its k-mesh is 2×2 shifted for structures and 3×3 for energies, which are extrapolated from a Gaussian smearing of 0.2 eV. Each energy had a search for lower electronic states. rev-vdW-DF2's also tested for a magnet, and the other methods have spin only where it found one. Each layer is the lowest that was found with every copy whole and touching the slab, and with no atom of the slab over about 1.8 Å from its site. It has to repeat with the cell, so an order that doesn't fit is missed. Copies may not come within bonding distance, of about 1.25 single bonds, except by metal, Si or B atoms, or as bare P. Nothing here tests a layer against breaking up, or against a compound of the film.", "known_errors": ["Against 9 binding energies of H, O and small molecules on Ru, Rh and Ir, derived from measurements, the mean absolute error was 0.33 eV (29% of the mean size) in rev-vdW-DF2, 0.49 (43%) in r²SCAN+rVV10, 0.33 (29%) in optB88-vdW and 0.29 (25%) in RPBE. In rev-vdW-DF2, all of them were too strong. RPBE's error is mostly that of NH₃ and two alkanes, which it binds too weakly or not at all. In rev-vdW-DF2, 7 differences between them of over 0.2 eV (0.61 on average) were 25% off, and 100% had the right sign. So rev-vdW-DF2 missed our pass mark (0.2 eV and 25%, with differences under 50% off and 85% right in sign). Trends between faces are barely tested. No measured case had a halogen, a precursor or a large ligand, or was on Mo or a compound.", "Against the 7 densest layers seen in vacuum on Ru and Rh, the mean absolute error was 0.10 of a layer (17% of the mean size) in rev-vdW-DF2, 0.14 (23%) in r²SCAN+rVV10, 0.10 (17%) in optB88-vdW and 0.08 (14%) in RPBE. Ours end where one more molecule binds by under 30 kT, partly at assumed temperatures, and Cl's and Br's were 56% and 31% too dense in rev-vdW-DF2, though slow sticking may limit the measured ones. Against 2 measured falls of binding with coverage on Ru, the mean absolute error was 0.18 eV (41% of the mean size) in rev-vdW-DF2, 0.15 (34%) in r²SCAN+rVV10, 0.18 (40%) in optB88-vdW and 0.07 (16%) in RPBE. So rev-vdW-DF2 met our pass mark (20% in the layers, and 0.2 eV and 50% in the falls). No measured case was of a large ligand, or on Mo or a compound.", "For 42 random fragments and faces, a search twice as long from another seed differed by 0.010 eV a copy on average over 216 counts (4% of their mean change with coverage), and 0.24 at worst, where no atom of the slab had moved by over 0.8 Å. Where one had, it was 0.037 eV a copy on average over 69 counts (11% of their mean change with coverage), and 0.23 at worst.", "In 54 random cases with no spin in the narrower cells, VASP's r²SCAN+rVV10 gave the changes in a copy's mean energy with coverage within 0.011 eV of this program's on average (2.4% of their mean size), and 0.05 eV at worst."], "search": "At each count the learned potential PET-MAD began 64 to 96 relaxations, of ordered and random arrangements and of changes to the lowest. Another learned potential also ranked the lowest, with short anneals. DFT relaxed up to 4 of each count, and a lower one may exist.", "reaction": "2 CH4(g) → CH3C* + 2.5 H2(g)", "how_to_read": "A further copy's energy is the mean for those added since the row before. Structures have z from the clean slab's highest atom, and leave out H. Distances between copies leave out H. Only the last listed copy vibrates, with everything else still, and it needn't be a typical one.", "clean_face_in_rev-vdW-DF2": {"sides_Å": [[12.88, 0.0], [-3.26, 9.66]], "repeats_of_its_smallest_cell": 6, "work_function_eV": 4.63, "highest_atoms_Å": "Si 4.67 4.68 -1.62; Si 7.90 1.46 -1.62; Si 11.11 4.68 -1.62; Si 1.46 1.46 -1.62; Si 1.44 7.89 -1.62; Si 7.88 7.90 -1.62; W 7.12 3.92 -1.21; W 10.36 0.70 -1.21; W 0.68 3.92 -1.21; W 3.92 0.70 -1.21; W 3.89 7.14 -1.21; W 10.33 7.14 -1.21; Si 6.29 6.27 -0.50; Si 9.53 3.05 -0.50; Si -0.15 6.27 -0.50; Si 3.09 3.05 -0.50; Si 3.06 9.49 -0.50; Si 9.50 9.49 -0.50; Si 5.70 2.22 0.00; Si 5.67 8.66 0.00; Si 12.14 2.22 0.00; Si -0.76 8.66 0.00; Si 2.47 5.44 0.00; Si 8.91 5.44 0.00"}, "layers": [{"copies": 1, "per_nm²": 0.8, "each_further_copy_eV": {"rev-vdW-DF2": 1.34, "r²SCAN+rVV10": 1.51, "optB88-vdW": 1.32, "RPBE": 2.02, "range": "0.70 eV, 45% of their mean size (0.19 eV without RPBE)", "signs": "agree"}, "in_rev-vdW-DF2": {"copies_by_their_bonds": {"C to 2 Si and 1 W": 1}, "bonds_to_the_slab_Å": {"C–Si": "1.84 to 1.87", "C–W": "2.29"}, "mean_bader_charge_e": -1.61, "work_function_eV": 4.43, "largest_move_of_a_slab_atom_Å": 0.48, "the_last_copy's_wavenumbers_cm-1": "150 168 227 356 402 637 999 1030 1064 1349 1425 1428 2904 2964 2973", "structure_Å": "C 3.96 2.12 0.60; C 3.51 1.82 2.02"}}, {"copies": 4, "per_nm²": 3.2, "each_further_copy_eV": {"rev-vdW-DF2": 1.42, "r²SCAN+rVV10": 1.6, "optB88-vdW": 1.4, "RPBE": 2.14, "range": "0.74 eV, 45% of their mean size (0.20 eV without RPBE)", "signs": "agree"}, "mean_of_all_copies_eV": {"rev-vdW-DF2": 1.4, "r²SCAN+rVV10": 1.58, "optB88-vdW": 1.38, "RPBE": 2.11}, "in_rev-vdW-DF2": {"copies_by_their_bonds": {"C to 2 Si and 1 W": 4}, "bonds_to_the_slab_Å": {"C–Si": "1.82 to 1.86", "C–W": "2.26 to 2.32"}, "to_the_nearest_other_copy_Å": "4.27 to 4.80", "mean_bader_charge_e": -1.65, "work_function_eV": 4.06, "largest_move_of_a_slab_atom_Å": 0.42, "the_last_copy's_wavenumbers_cm-1": "154 174 219 358 412 642 1002 1032 1079 1348 1425 1430 2904 2954 2963", "structure_Å": "C 3.89 8.59 0.62; C 3.41 8.34 2.04; C 2.06 3.96 0.62; C 1.72 3.47 2.02; C 7.15 5.26 0.61; C 6.67 4.91 2.01; C -2.54 8.55 0.61; C -3.03 8.25 2.02"}}, {"copies": 6, "per_nm²": 4.8, "each_further_copy_eV": {"rev-vdW-DF2": 1.92, "r²SCAN+rVV10": 2.18, "optB88-vdW": 1.88, "RPBE": 2.71, "range": "0.83 eV, 38% of their mean size (0.30 eV without RPBE)", "signs": "agree"}, "mean_of_all_copies_eV": {"rev-vdW-DF2": 1.57, "r²SCAN+rVV10": 1.78, "optB88-vdW": 1.54, "RPBE": 2.31}, "in_rev-vdW-DF2": {"copies_by_their_bonds": {"C to 2 Si and 1 W": 6}, "bonds_to_the_slab_Å": {"C–Si": "1.83 to 1.84", "C–W": "2.30"}, "to_the_nearest_other_copy_Å": "4.21", "mean_bader_charge_e": -1.67, "work_function_eV": 3.96, "largest_move_of_a_slab_atom_Å": 0.21, "the_last_copy's_wavenumbers_cm-1": "158 168 225 350 422 629 1001 1028 1088 1346 1423 1428 2892 2943 2953", "structure_Å": "C 3.89 2.10 0.63; C 3.37 1.81 2.03; C 7.09 5.32 0.63; C 6.58 5.03 2.03; C 10.32 2.10 0.63; C 9.81 1.81 2.02; C 0.65 5.32 0.63; C 0.14 5.03 2.02; C -2.58 8.54 0.63; C -3.10 8.25 2.02; C 3.86 8.54 0.63; C 3.34 8.25 2.02"}}, {"copies": 7, "per_nm²": 5.6, "mean_of_all_copies_eV": {"rev-vdW-DF2": 1.64, "r²SCAN+rVV10": 1.83, "optB88-vdW": 1.6, "RPBE": 2.4}, "in_rev-vdW-DF2": {"copies_by_their_bonds": {"C to 2 Si and 1 W": 6, "C to 3 Si": 1}, "bonds_to_the_slab_Å": {"C–Si": "1.82 to 1.96", "C–W": "2.28 to 2.37"}, "to_the_nearest_other_copy_Å": "3.02 to 4.28", "mean_bader_charge_e": -1.72, "work_function_eV": 3.86, "largest_move_of_a_slab_atom_Å": 0.95, "the_last_copy_is_bonded": "C to 2 Si and 1 W", "the_last_copy's_wavenumbers_cm-1": "163 212 290 357 454 668 1001 1035 1089 1345 1428 1435 2893 2947 2953", "structure_Å": "C 0.45 0.64 0.96; C 0.27 0.61 2.50; C -1.34 7.68 0.73; C -1.88 7.20 2.08; C 3.90 8.55 0.63; C 3.41 8.24 2.04; C 10.54 2.12 0.63; C 9.92 1.87 1.99; C 7.03 5.26 0.61; C 6.51 4.95 2.00; C 3.95 2.23 0.67; C 3.58 2.04 2.13; C 0.61 5.24 0.61; C 0.36 4.78 2.04"}}, {"copies": 8, "per_nm²": 6.4, "mean_of_all_copies_eV": {"rev-vdW-DF2": 1.7, "r²SCAN+rVV10": 1.9, "optB88-vdW": 1.65, "RPBE": 2.48}, "in_rev-vdW-DF2": {"copies_by_their_bonds": {"C to 2 Si and 1 W": 6, "C to 3 Si": 2}, "bonds_to_the_slab_Å": {"C–Si": "1.81 to 2.18", "C–W": "2.26 to 2.37"}, "to_the_nearest_other_copy_Å": "3.02 to 3.54", "mean_bader_charge_e": -1.71, "work_function_eV": 3.85, "largest_move_of_a_slab_atom_Å": 1.4, "the_last_copy_is_bonded": "C to 3 Si", "the_last_copy's_wavenumbers_cm-1": "171 205 324 332 442 624 971 1042 1074 1339 1422 1437 2901 2943 2986", "structure_Å": "C -1.39 7.58 0.75; C -1.86 7.14 2.12; C 10.50 2.09 0.60; C 9.90 1.91 1.99; C 3.93 2.19 0.66; C 3.61 1.96 2.12; C 0.63 5.22 0.63; C 0.39 4.76 2.06; C 3.89 8.65 0.66; C 3.33 8.35 2.05; C 7.02 5.14 0.62; C 6.53 4.56 1.94; C 0.21 0.44 0.97; C 0.33 0.66 2.50; C 7.00 8.11 1.16; C 7.00 7.64 2.61"}}, {"copies": 10, "per_nm²": 8.0, "mean_of_all_copies_eV": {"rev-vdW-DF2": 1.86, "r²SCAN+rVV10": 2.05, "optB88-vdW": 1.8, "RPBE": 2.69}, "in_rev-vdW-DF2": {"copies_by_their_bonds": {"C to 2 Si and 1 W": 7, "C to 3 Si": 2, "C to 3 Si and 1 W": 1}, "bonds_to_the_slab_Å": {"C–Si": "1.80 to 2.40", "C–W": "2.27 to 2.68"}, "to_the_nearest_other_copy_Å": "2.87 to 3.28", "mean_bader_charge_e": -1.7, "work_function_eV": 3.86, "largest_move_of_a_slab_atom_Å": 1.38, "the_last_copy_is_bonded": "C to 2 Si and 1 W", "the_last_copy's_wavenumbers_cm-1": "191 210 255 340 348 716 955 1016 1053 1337 1425 1434 2918 2963 3043", "structure_Å": "C 3.88 8.59 0.63; C 3.55 8.49 2.11; C 9.86 3.65 1.00; C 10.09 3.93 2.51; C 3.71 2.14 0.60; C 3.32 1.63 1.98; C 7.38 5.58 0.70; C 7.12 5.85 2.19; C 11.57 1.02 0.64; C 11.10 0.60 2.03; C 3.42 5.35 0.36; C 4.14 5.22 1.68; C 0.42 7.00 1.01; C 0.56 7.18 2.54; C -0.18 4.05 0.94; C 0.62 3.84 2.20; C 10.56 8.43 0.65; C 10.12 8.02 2.04; C 7.00 2.33 1.08; C 6.82 2.62 2.56"}}, {"copies": 11, "per_nm²": 8.8, "mean_of_all_copies_eV": {"rev-vdW-DF2": 2.02, "r²SCAN+rVV10": 2.2, "optB88-vdW": 1.98, "RPBE": 2.89}, "in_rev-vdW-DF2": {"copies_by_their_bonds": {"C to 2 Si and 1 W": 6, "C to 2 Si": 2, "C to 3 Si and 1 W": 2, "C to 3 Si": 1}, "bonds_to_the_slab_Å": {"C–Si": "1.80 to 2.10", "C–W": "2.32 to 2.54"}, "to_the_nearest_other_copy_Å": "3.03 to 3.17", "mean_bader_charge_e": -1.68, "work_function_eV": 3.76, "largest_move_of_a_slab_atom_Å": 1.26, "the_last_copy_is_bonded": "C to 3 Si and 1 W", "the_last_copy's_wavenumbers_cm-1": "241 268 360 387 449 538 1006 1025 1086 1352 1424 1442 2922 2980 3089", "structure_Å": "C 10.07 2.16 0.60; C 10.11 1.60 2.02; C 7.18 3.20 1.17; C 6.78 3.88 2.47; C -2.70 8.60 0.65; C -2.85 8.43 2.16; C 3.89 5.58 1.17; C 3.72 5.90 2.64; C 4.14 8.76 0.65; C 3.96 9.06 2.15; C 4.13 2.16 0.63; C 4.00 1.98 2.15; C 0.66 5.30 0.64; C 0.43 4.90 2.10; C 0.59 8.31 0.17; C 1.10 8.21 1.58; C 6.70 7.05 1.04; C 6.97 7.38 2.52; C 9.50 5.30 0.86; C 10.17 5.35 2.21; C 0.45 1.99 0.19; C 1.02 1.90 1.59"}}, {"copies": 12, "per_nm²": 9.6, "mean_of_all_copies_eV": {"rev-vdW-DF2": 2.29, "r²SCAN+rVV10": 2.47, "optB88-vdW": 2.27, "RPBE": 3.21}, "in_rev-vdW-DF2": {"copies_by_their_bonds": {"C to 2 Si and 1 W": 6, "C to 3 Si and 1 W": 4, "C to 3 Si": 2}, "bonds_to_the_slab_Å": {"C–Si": "1.81 to 2.23", "C–W": "2.24 to 2.60"}, "to_the_nearest_other_copy_Å": "2.71 to 3.07", "mean_bader_charge_e": -1.76, "work_function_eV": 3.66, "largest_move_of_a_slab_atom_Å": 1.02, "the_last_copy_is_bonded": "C to 2 Si and 1 W", "the_last_copy's_wavenumbers_cm-1": "222 256 324 390 461 672 1006 1030 1061 1343 1432 1441 2882 2922 3007", "structure_Å": "C 10.46 8.49 0.58; C 9.91 8.13 1.95; C 10.29 1.87 0.71; C 10.47 1.31 2.12; C 7.16 1.81 0.11; C 7.50 1.50 1.57; C 2.09 4.59 1.03; C 1.90 4.40 2.55; C -1.14 4.33 0.07; C -1.45 4.64 1.54; C 0.66 1.86 0.11; C 0.91 1.79 1.62; C 0.41 7.12 0.88; C 0.19 7.16 2.40; C 3.82 1.75 0.77; C 3.80 1.00 2.10; C 5.16 4.09 0.56; C 5.24 4.00 2.12; C 8.52 4.54 0.85; C 8.48 4.41 2.38; C 6.69 7.00 0.99; C 6.74 7.23 2.52; C 4.01 8.46 0.58; C 3.59 8.03 1.98"}}], "denser_layers": "With 13 copies PET-MAD's relaxations left no such layer: two copies came within bonding distance (32 starts). DFT didn't try that count. Beyond 11 in the cell further copies bind over 3.5 eV more weakly than a lone one in rev-vdW-DF2, so those rows are forced packings. A real layer may saturate well before that, or take up more by rebuilding the face further.", "whether_the_methods_agree_on_further_copies": {"margin_eV": 0.05, "on_each_member's_sign": {"agree": 3, "disagree": 0}, "on_each_pair's_order": {"agree": 3, "disagree": 0}}, "doubts": ["Some of these results are doubtful; see the notes after them."], "notes_on_the_results": {"doubts": ["With 7, 8, 10, 11, 12 in the cell, atoms of the slab move by up to 1.4 Å, which the listed structures don't show. So those energies include a lifting of atoms or a rebuilding of the face, which wasn't searched for itself. They can lie several eV a cell above the lowest, so no further copy's energy is listed between such a row and the next."]}, "run_times": ["a search for a fragment's layers with the learned potential PET-MAD (174 atoms): 3,634 s on 16 vCPUs (AMD EPYC).", "anneals by molecular dynamics, and relaxations with a learned potential, and not DFT, 8 runs (89 to 144 atoms): 75 to 134 s each on one shared H100.", "relaxations with a learned potential, and not DFT, 8 runs (89 to 144 atoms): 1 to 3 s each on one shared H100.", "rev-vdW-DF2 relaxation of a slab in our DFT code, 27 runs (84 to 144 atoms): 26 to 423 s each on 16 vCPUs (AMD EPYC, Intel Xeon).", "rev-vdW-DF2 single point on a slab in our DFT code, with a search for lower electronic states, 10 runs (84 to 144 atoms): 16 to 459 s each on 16 vCPUs (AMD EPYC).", "r²SCAN+rVV10 single point on a slab in our DFT code, with a search for lower electronic states, 9 runs (84 to 144 atoms): 82 to 215 s each on 16 vCPUs (AMD EPYC).", "optB88-vdW single point on a slab in our DFT code, with a search for lower electronic states, 9 runs (84 to 144 atoms): 29 to 104 s each on 16 vCPUs (AMD EPYC).", "RPBE single point on a slab in our DFT code, with a search for lower electronic states, 9 runs (84 to 144 atoms): 19 to 62 s each on 16 vCPUs (AMD EPYC).", "rev-vdW-DF2 force constants of an adsorbate by finite differences in our DFT code, 8 runs (89 to 144 atoms): 417 to 879 s each on 16 vCPUs (AMD EPYC, Intel Xeon)."]}